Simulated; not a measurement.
{"step": "Si2H6* → SiH3SiH2* + H*", "covered_by": "Cl*, 7 in the cell, or 7.2 a nm²", "face": "CsCl-type RuSi(110)", "about": "Part of a network of reactions for the thermal atomic layer deposition of RuSi on itself. The slab was cut from the crystal at rev-vdW-DF2's lattice (a = 2.931 Å), and is 6.3 Å thick, with its lowest 50% of atoms held and Ru and Si outermost. In rev-vdW-DF2 it had the lowest surface energy of 8 endings of 5 low-index faces that aren't polar, each in its smallest cell, at chemical potentials midway between those of the film's equilibria with its two neighbouring solids. In rev-vdW-DF2's tests of this slab with Cl, CO and an adatom, a finer k-mesh than the energies' moved an energy of adsorption by up to 0.03 eV (1.5%), a wider cell (where the site was the same) by 0.02 eV (1.1%), and more held layers by 0.04 eV (2.2%), where the percentages are of those energies' mean size. The film is taken to be this form of the crystal, though it may grow in another, or be amorphous.", "method": "Plane-wave PAW DFT in our DFT code. rev-vdW-DF2 made the structures and vibrations, from starts that learned potentials proposed, and r²SCAN+rVV10, optB88-vdW and RPBE are single points on those structures. optB88-vdW is close kin to rev-vdW-DF2, so their agreement shows little. RPBE has no dispersion, so it binds large fragments too weakly, to the slab and to each other. A star marks what is adsorbed. Energies are electronic, with no zero-point energy unless they say so. PET-MAD ran with D3 dispersion. The slab is Ru32Si32, with its lowest 32 atoms held, in a cell of 0.97 nm² by 22.5 Å, with a dipole correction. Its k-mesh is 2×2 shifted for structures and 3×3 for energies, which are extrapolated from a Gaussian smearing of 0.2 eV. Each energy had a search for lower electronic states. rev-vdW-DF2's also tested for a magnet, and the other methods have spin only where it found one. In a bond or a structure the slab's atoms are marked (s) and the layer's (l), and z is from the slab's highest atom under the layer alone. Atoms count as bonded within 1.22 times the sum of their covalent radii plus 0.1 Å, and hollows of different stacking aren't told apart. Wavenumbers are with the slab held still, so by the reduced mass the stretch of a bond to one of its atoms is too low, by up to about half where that atom is much the lighter. The layer is held still too, so the stretch of a heavy atom's bond to one of its light atoms can be several times too low. The layer's copies are spectators, and whatever the equation names is added to them. Every structure has that same count, which stay whole on the slab but are arranged anew, and its energy is taken against the layer alone, as its own search arranged it, which needn't be the lowest way. What is added can squeeze the spectators into the rest of a small cell, which can cost more than on a wide face at this coverage. Only a metal atom that is added, bare or in a complex, may bond to spectators, and not if one of its ligands is their like. Any other bond to one counts as another species, and so as another step. Whether such a layer would form, or last at a process's temperature, isn't tested here. Each reactant and product is at its lowest found, in a cell of its own with the whole layer. But Si2H6* was sought by landing the free molecule, so a lower form may lie behind a barrier. A path may pass through such a form, and the values still count from the given one.", "the_layer_alone_in_rev-vdW-DF2": {"copies_by_their_bonds": {"Cl to 1 Ru and 1 Si": 4, "Cl to 1 Ru": 1, "Cl to 2 Ru and 1 Si": 1, "Cl to 1 Si": 1}}, "search": "The learned potential PET-MAD began 18 scans and 40 guesses with the bonds half made, tried tops in 64 further arrangements of the spectators, and refined the lowest. DFT tried 2 of its lowest paths, and a lower one may exist. Moves between sites, of the spectators too, are taken to be faster than the step.", "known_errors": ["Against 15 barriers of small molecules on Ru, Rh, Ir and NiAl, derived from measurements (three are those of functionals that match molecular beams, one of them RPBE), the mean absolute error was 0.41 eV (46% of the mean size) in rev-vdW-DF2, 0.50 (55%) in r²SCAN+rVV10, 0.35 (39%) in optB88-vdW and 0.16 (18%) in RPBE. On average rev-vdW-DF2 put the 7 from the gas 0.56 eV (77%) too low, the 5 splittings on the surface 0.29 eV (31%) too low and the 3 recombinations 0.28 eV (22%) too high. In rev-vdW-DF2, 29 differences between them of over 0.2 eV (0.87 on average) were 58% off, and 86% had the right sign. So rev-vdW-DF2 missed our pass mark (0.2 eV and 25%, with differences under 50% off and 85% right in sign). RPBE met it. Trends between faces are barely tested. No measured case had a halogen, a precursor or a large ligand, or was on Mo or a silicide.", "That check is of clean faces. Among spectators only two values were checked, water's binding among O on Ru and CO's barrier to burning among O on Rh (with 0.44 of a layer, against the measured 0.5), and the mean absolute error was 0.18 eV (20% of the mean size) in rev-vdW-DF2, 0.33 (37%) in r²SCAN+rVV10, 0.18 (21%) in optB88-vdW and 0.27 (30%) in RPBE. These are too few for a pass.", "A lower arrangement may exist. A fragment that is no step's reactant has seldom had such a start.", "Of 161 random states and tops on covered faces, a search twice as long from another seed found one lower by over 0.1 eV for 29 (18%), by 1.12 eV at most, and only a higher one for 25. It found one for 1 of the 2 that had none.", "In 14 random cases with no spin in the narrower cells, VASP's r²SCAN+rVV10 gave the saddles' heights over their two ends within 0.008 eV of this program's on average (1.0% of their mean size), and 0.04 eV at worst."], "outcome": "The top is a saddle that was converged on DFT's forces, with a negative curvature along its mode. DFT relaxations from its two sides gave the structures before and after it. Those could stop at 0.05 eV/Å, so either may be a shelf and no true minimum.", "top_above_the_reactants_eV": {"covered": {"rev-vdW-DF2": 0.83, "r²SCAN+rVV10": 0.86, "optB88-vdW": 0.82, "RPBE": 1.06, "range": "0.24 eV, 27% of their mean size (0.04 eV without RPBE)"}, "clean": {"rev-vdW-DF2": 0.52, "r²SCAN+rVV10": 0.6, "optB88-vdW": 0.53, "RPBE": 0.57}}, "top_above_the_free_molecule_eV": {"covered": {"rev-vdW-DF2": -0.97, "r²SCAN+rVV10": -1.01, "optB88-vdW": -0.87, "RPBE": 0.71, "range": "1.72 eV, 193% of their mean size (0.14 eV without RPBE)", "signs": "differ, but only by RPBE's"}, "clean": {"rev-vdW-DF2": -2.32, "r²SCAN+rVV10": -2.54, "optB88-vdW": -2.01, "RPBE": -1.2}}, "top_above_the_products_eV": {"covered": {"rev-vdW-DF2": 0.41, "r²SCAN+rVV10": 0.51, "optB88-vdW": 0.32, "RPBE": 0.37, "range": "0.19 eV, 47% of their mean size (0.19 eV without RPBE)"}, "clean": {"rev-vdW-DF2": 0.4, "r²SCAN+rVV10": 0.42, "optB88-vdW": 0.43, "RPBE": 0.43}}, "rise_of_the_top_from_the_clean_face_eV": {"rev-vdW-DF2": 1.34, "r²SCAN+rVV10": 1.53, "optB88-vdW": 1.14, "RPBE": 1.91, "range": "0.77 eV, 52% of their mean size (0.39 eV without RPBE)", "signs": "agree"}, "rates": {"about": "By transition-state theory, at kT/h over the highest in free energy of the top and the two sides, with no tunnelling, diffusion or count of equivalent paths. Where two fragments meet, a constant is per site, and is to be multiplied by both coverages. The adsorbate's atoms vibrate harmonically on a rigid slab, with imaginary modes and those under 50 cm⁻¹ raised to that, which understates the entropy of what is loosely bound. They leave out the layer's own vibrations and the entropy of its arrangements.", "°C": [200, 300, 400], "forward": {"rev-vdW-DF2_zero_point_change_to_the_top_eV": 0.03, "rev-vdW-DF2_prefactor_over_the_top_at_300_°C_per_s": "8.8e+12", "log10_rate_constant_per_s": {"rev-vdW-DF2": [3.7, 5.4, 6.5], "r²SCAN+rVV10": [3.5, 5.2, 6.3], "optB88-vdW": [3.9, 5.5, 6.7], "RPBE": [1.3, 3.4, 4.8], "range": [2.6, 2.1, 1.9], "range_without_RPBE": [0.4, 0.3, 0.4]}}, "backward": {"rev-vdW-DF2_zero_point_change_to_the_top_eV": -0.01, "rev-vdW-DF2_prefactor_over_the_top_at_300_°C_per_s": "6.2e+12", "log10_rate_constant_per_s": {"rev-vdW-DF2": [8.5, 9.3, 9.8], "r²SCAN+rVV10": [7.5, 8.5, 9.1], "optB88-vdW": [9.5, 10.1, 10.5], "RPBE": [9.0, 9.7, 10.1], "range": [2.0, 1.6, 1.4], "range_without_RPBE": [2.0, 1.6, 1.4]}}, "from_the_gas": {"about": "Of an ideal gas that is trapped at every collision, and then either leaves or takes this step, on 15 sites a nm². It assumes a free way to where the path begins, which may be a ready hole in the layer, so the real chance may be orders of magnitude lower.", "collisions_per_site_and_s_at_10_Pa": [10000.0, 9300.0, 8600.0], "log10_chance_per_collision_if_the_way_in_is_free": {"rev-vdW-DF2": [0.0, 0.0, 0.0], "r²SCAN+rVV10": [0.0, 0.0, 0.0], "optB88-vdW": [0.0, 0.0, 0.0], "RPBE": [-13.3, -11.9, -10.8], "range": [13.3, 11.9, 10.8], "range_without_RPBE": [0.0, 0.0, 0.0]}}}, "in_rev-vdW-DF2": {"apart": {"Si2H6*": "Si to 2 Ru and 1 Si (×2); H to 1 Ru (×4)", "H*": "H to 1 Ru and 1 Si", "SiH3SiH2*": "Si to 2 Ru and 1 Si (×2); H to 1 Ru"}, "along_the_path": {"before": {"eV_against_the_top_on_the_structures_mesh": -0.71, "parting_Si1–H3_Å": 1.69, "bonded": "Si to 2 Ru (×2); H to 1 Ru (×2)"}, "top": {"eV_against_the_top_on_the_structures_mesh": 0.0, "parting_Si1–H3_Å": 2.63, "bonded": "Si to 2 Ru and 1 Si; H to 1 Ru and 1 Si; Si to 2 Ru; H to 1 Ru"}, "after": {"eV_against_the_top_on_the_structures_mesh": -0.11, "parting_Si1–H3_Å": 3.17, "bonded": "Si to 2 Ru and 1 Si; H to 2 Ru and 1 Si; Si to 2 Ru; H to 1 Ru"}}, "at_the_top": {"bonds_to_the_slab_Å": {"Si1–Ru(s)": [2.43, 2.46], "Si1–Si(s)": [2.69], "H3–Ru(s)": [1.67], "H3–Si(s)": [1.8], "Si5–Ru(s)": [2.41, 2.62], "H7–Ru(s)": [1.7]}, "own_bonds_Å": {"Si1–H2": 1.49, "Si1–H4": 1.5, "Si1–Si5": 2.79, "Si5–H6": 1.48, "Si5–H7": 1.69, "Si5–H8": 1.49}, "bader_charge_e": 0.4, "bader_charges_e": {"Si1": 1.64, "H2": -0.62, "H3": -0.28, "H4": -0.6, "Si5": 1.91, "H6": -0.62, "H7": -0.42, "H8": -0.61}, "work_function_eV": {"the_layer_alone": 5.92, "with_it": 5.58}, "wavenumbers_cm-1": "467i 163 175 197 252 305 317 427 495 520 542 621 652 682 837 931 950 1224 1647 1732 2105 2147 2151 2207", "to_the_nearest_spectators_Å": ["H3–Cl(l) 2.48", "H7–Cl(l) 2.61", "Si1–Cl(l) 3.25"], "structure_Å": "Si1 0.00 0.00 1.42; H2 -1.04 0.88 2.03; H3 1.27 2.17 0.62; H4 0.82 -0.53 2.56; Si5 -1.06 -2.57 1.50; H6 -0.05 -3.32 2.30; H7 -2.08 -3.88 1.15; H8 -2.00 -1.96 2.49; Si(s) -1.21 1.11 -0.71; Ru(s) 1.31 0.89 -0.46; Ru(s) -0.51 -1.37 -0.51; Si(s) 0.33 3.66 0.27; Ru(s) -2.02 -3.89 -0.55; Cl(l) 0.26 3.58 2.38; Cl(l) -2.91 -6.27 1.77; Cl(l) 3.23 0.31 1.36"}}, "doubts": ["The barrier to getting through the layer from the gas has no estimate here, and may be what limits this step.", "Some of these results are doubtful; see the notes after them."], "notes_on_the_results": {"doubts": ["Si2H6*, with the layer, moves an atom of the slab by about 0.78 Å, so it doesn't simply lie on the face as that was cut.", "On PET-MAD 32 of 40 starts of Si2H6* on the clean face broke up, so it may split as it lands. Its state is only the lowest that stayed whole.", "SiH3SiH2*, with the layer, moves an atom of the slab by about 0.85 Å, so it doesn't simply lie on the face as that was cut.", "SiH3SiH2* on the clean face is 0.63 eV higher in rev-vdW-DF2 in the lowest pose found with no bond past the usual limit.", "In rev-vdW-DF2 1 of 6 starts of SiH3SiH2* on the clean face didn't stay as they were. The lowest of those became SiH2SiH2* + H*, 0.37 eV above the given state, which may be short-lived.", "The top, with the layer, moves an atom of the slab by about 0.94 Å, so it doesn't simply lie on the face as that was cut."]}, "run_times": ["a search for a fragment's layers with the learned potential PET-MAD (80 atoms): 1,948 s on 16 vCPUs (AMD EPYC).", "anneals by molecular dynamics, and relaxations with a learned potential, and not DFT (71 atoms): 162 s on one shared H100.", "relaxations with a learned potential, and not DFT (71 atoms): 2 s on one shared H100.", "rev-vdW-DF2 relaxation of a slab in our DFT code, 5 runs (71 atoms): 51 to 118 s each on 16 vCPUs (AMD EPYC).", "rev-vdW-DF2 single point on a slab in our DFT code, with a search for lower electronic states, 3 runs (71 to 79 atoms): 15 to 433 s each on 16 vCPUs (AMD EPYC, Intel Xeon).", "a search for a fragment's poses with the learned potential PET-MAD (72 atoms): 243 s on 16 vCPUs (AMD EPYC).", "a search for a step's saddles with the learned potential PET-MAD, 2 runs (72 to 79 atoms): 737 to 907 s each on 16 vCPUs (AMD EPYC).", "a search for a fragment's poses among spectators with the learned potential PET-MAD (79 atoms): 859 s on 16 vCPUs (AMD EPYC).", "rev-vdW-DF2 search for a saddle and its ends in our DFT code, with the learned potential PET-MAD choosing the steps (79 atoms): 1,942 s on 16 vCPUs (Intel Xeon).", "r²SCAN+rVV10 single point on a slab in our DFT code, with a search for lower electronic states, 2 runs (71 to 79 atoms): 106 to 234 s each on 16 vCPUs (AMD EPYC, Intel Xeon).", "optB88-vdW single point on a slab in our DFT code, with a search for lower electronic states, 2 runs (71 to 79 atoms): 42 to 45 s each on 16 vCPUs (AMD EPYC, Intel Xeon).", "RPBE single point on a slab in our DFT code, with a search for lower electronic states, 2 runs (71 to 79 atoms): 32 s each on 16 vCPUs (AMD EPYC, Intel Xeon).", "rev-vdW-DF2 force constants of an adsorbate by finite differences in our DFT code, 2 runs (79 atoms): 267 s each on 16 vCPUs (Intel Xeon)."]}